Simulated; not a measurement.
{"formula": "CsCdF3", "space_group": "Pm-3m", "property": "Seebeck coefficient against doping and temperature", "of": {"carriers": "holes"}, "method": {"name": "Boltzmann equation at a constant relaxation time, on r²SCAN's bands with spin–orbit coupling", "program": "The DFT code and BoltzTraP2 26.3.1", "known_error": "In our only tests with gaps over 1 eV in r²SCAN, on three oxides and TiCoSb, whose gaps reach 2.2 eV, it fell short of all 14 measured coefficients, typically by a third."}, "notes": ["BoltzTraP2 interpolated the bands from 153 k-points that symmetry leaves distinct, and misses further points near the edges by about 1 meV.", "Each mass is that of one parabolic band with as many holes and the same conductivity or Seebeck coefficient.", "While one sign of carrier conducts, the coefficient depends on how the relaxation time changes with energy, and not on its length. The second set of values has scattering in proportion to the density of states, which in doped crystals missed measurements by more, nearly always falling short, and sometimes had the wrong sign.", "Doping only moves the Fermi level in the static crystal's bands, which is crude at 10²¹ per cm³. Phonon drag and polarons are left out, and whether the crystal can be so doped or so heated isn't calculated.", "The remaining notes are on the crystal's structure and ground state.", "The gap of a halide in r²SCAN is typically 25 to 35% too narrow, by our tests."], "caution": "Some of these results are doubtful; see the notes after them.", "values": {"net_doping_per_cm3": [1e+18, 1e+19, 1e+20, 1e+21], "seebeck_coefficient_microvolt_per_K": {"300 K": [700, 502, 303, 109], "600 K": [756, 558, 360, 162], "900 K": [788, 590, 391, 193]}, "seebeck_coefficient_with_scattering_by_density_of_states_microvolt_per_K": {"300 K": [698, 500, 302, 110], "600 K": [757, 559, 360, 163], "900 K": [789, 590, 392, 193]}, "conductivity_over_relaxation_time_1e18_per_ohm_m_s": {"300 K": [0.025, 0.25, 2.5, 24], "600 K": [0.024, 0.24, 2.4, 23], "900 K": [0.023, 0.23, 2.3, 23]}, "fermi_level_below_the_valence_band_top_eV": {"300 K": [-0.16, -0.1, -0.04, 0.05], "600 K": [-0.35, -0.23, -0.11, 0.03], "900 K": [-0.56, -0.38, -0.2, 0.0]}, "conductivity_mass_in_electron_masses": {"300 K": [1.1, 1.1, 1.1, 1.2], "600 K": [1.2, 1.2, 1.2, 1.2], "900 K": [1.2, 1.2, 1.2, 1.2]}, "seebeck_mass_in_electron_masses": {"300 K": [5.0, 4.9, 4.9, 4.0], "600 K": [3.8, 3.8, 3.8, 3.4], "900 K": [3.3, 3.3, 3.2, 3.0]}, "highest_power_factor_over_relaxation_time_1e10_W_per_m_K2_s": {"300 K": 34, "600 K": 62, "900 K": 84}, "doping_at_that_power_factor_per_cm3": {"300 K": 5e+20, "600 K": 9e+20, "900 K": 1e+21}, "seebeck_coefficient_at_that_power_factor_microvolt_per_K": {"300 K": 172, "600 K": 175, "900 K": 193}, "gap_of_these_bands_eV": 4.14}, "structure": {"cell": {"a": 4.476}, "sites": [["Cs", "1a", 0, 0, 0], ["Cd", "1b", 0.5, 0.5, 0.5], ["F", "3c", 0, 0.5, 0.5]], "relaxed_in": "r²SCAN", "starting_structure": "a calculated one from the Materials Project"}, "ground_state": {"method": "r²SCAN", "program": "dft", "energy_above_hull_meV_per_atom": 0, "magnetic_order": "none"}, "notes_on_the_results": {"notes": ["The bands have a gap of 4.14 eV, against a gap of 4.15 eV without spin–orbit coupling.", "Within 0.3 eV of their top, the valence bands have maxima at R (one valley, shared by 2 bands). Valleys with a barrier of under 15 meV between them count as one.", "The highest power factor is sought among the dopings of 10¹⁷ to 10²¹ per cm³ that give the coefficient the carriers' own sign, and leave the Fermi level within 0.5 eV of the gap. At 900 K it is still rising at one of those limits."]}, "run_times": {"this_property": ["r²SCAN+SOC single point with band energies, 2 runs (5 atoms, 5×5×5 k-mesh): 9 s (bands at 28 k-points) and 14 s (bands at 77 k-points) on 4 vCPUs (AMD EPYC).", "r²SCAN+SOC single point with band energies (5 atoms, 5×5×5 k-mesh, bands at 88 k-points): 7 s on 16 vCPUs (AMD EPYC).", "BoltzTraP2, band interpolation and Boltzmann transport (5 atoms, 7 bands, 153 irreducible k-points): 7 s on 4 vCPUs (AMD EPYC).", "BoltzTraP2, band interpolation and search for valleys (5 atoms, 7 bands, 153 irreducible k-points): 4 s on 4 vCPUs (AMD EPYC).", "Together these used 4.1 vCPU-minutes."]}}